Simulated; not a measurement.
{"formula": "CaAg2MgF6", "space_group": "P2_1/c", "property": "relaxed structure and formation energy", "method": {"name": "r²SCAN", "program": "dft", "known_error": "On oxides and halides in our tests, it missed measured formation enthalpies by 0.07 eV per atom and volumes by 1% on average. Its competing phases and elements may have used any of our builds. Put on one zero, their energies agreed within 0.13 meV per atom in nine of ten, but about one magnetic run in fifty ended in another state."}, "notes": ["A learned potential took the relaxation's first steps, and DFT finished it. No distortion of lower symmetry was looked for, except any that an order of spins or orbitals brings, so the crystal may be unstable against one.", "The hull is built from a list of measured and predicted phases of these elements, in the same method. Most of those were relaxed by a learned potential and then loosely by DFT, which in a few left the potential's cell as it was.", "In our tests the cohesive energies of 22 transition metals missed by 0.4 eV per atom on average, and a compound carries its elements' errors in proportion.", "A label such as F1 counts that element's sites, in the structure's order.", "The formation energy is relative to fcc Ag, fcc Ca, hcp Mg and F₂ molecules.", "Our list of phases has no other structure of this formula, so none was compared.", "r²SCAN puts Cu's and Ag's filled d levels too high, so such a compound's gap is typically 1 to 2 eV too narrow, and can close."], "structure": {"cell": {"a": 5.703, "b": 5.812, "c": 9.879, "beta": 124.78}, "sites": [["Ag", "4e", 0.2645, 0.0446, 0.7503], ["Ca", "2a", 0, 0, 0], ["Mg", "2d", 0.5, 0, 0.5], ["F", "4e", 0.1645, 0.0345, 0.2668], ["F", "4e", 0.2759, 0.6937, 0.0524], ["F", "4e", 0.3682, 0.2223, 0.0569]], "relaxed_in": "r²SCAN", "before_relaxation": {"source": "a calculated one from the Alexandria database", "space_group": "P2_1/c", "cell": {"a": 5.782, "b": 5.928, "c": 10.045, "beta": 124.71}, "sites": [["Ag", "4e", 0.2636, 0.0454, 0.7494], ["Ca", "2a", 0, 0, 0], ["Mg", "2d", 0.5, 0, 0.5], ["F", "4e", 0.1595, 0.0343, 0.2663], ["F", "4e", 0.2824, 0.6998, 0.0539], ["F", "4e", 0.3641, 0.2278, 0.0588]]}}, "values": {"formation_energy_eV_per_atom": -2.856, "energy_above_hull_meV_per_atom": 37, "cohesive_energy_eV_per_atom": 4.34, "band_gap_eV": 2.78, "gap_is_direct": false, "least_direct_gap_eV": 2.88, "density_g_per_cm3": 4.87, "volume_Å3_per_atom": 13.45, "magnetic_order": "none", "dimensions_of_bonding": 3, "is_polar": false, "nearest_neighbours_Å": {"Mg–F": 1.98, "Ca–F": 2.23, "Ag–F": 2.4}, "neighbours": {"Ag": "6 F at 2.40 to 2.67 Å [2 more F at 2.92 to 2.95 Å]", "Ca": "6 F (2 at 2.23 and 4 at 2.25 Å) [CaF₆ octahedron]", "Mg": "6 F (2 at 1.98, 2 at 1.99 and 2 at 2.00 Å) [MgF₆ octahedron]", "F1": "1 Mg at 2.00 Å, 1 Ca at 2.25 Å and 2 Ag at 2.40 and 2.54 Å", "F2": "1 Mg at 1.98 Å, 1 Ca at 2.23 Å and 2 Ag at 2.43 and 2.67 Å", "F3": "1 Mg at 1.99 Å, 1 Ca at 2.25 Å and 2 Ag at 2.42 and 2.67 Å"}, "shortest_distances_of_other_pairs_Å": {"Ag–Mg": 3.33, "Ag–Ca": 3.34, "Ag–Ag": 3.96}, "lowest_mixture_of_other_formulas": [{"formula": "AgMgF3", "space_group": "R-3c", "share_of_atoms": 0.5, "formation_energy_eV_per_atom": -2.775, "structure_is_from": "the Materials Project"}, {"formula": "CaF2", "space_group": "Fm-3m", "share_of_atoms": 0.3, "formation_energy_eV_per_atom": -4.245, "structure_is_from": "the Materials Project"}, {"formula": "AgF", "space_group": "P6_3/mmc", "share_of_atoms": 0.2, "formation_energy_eV_per_atom": -1.159, "structure_is_from": "our own calculations"}], "energy_above_that_mixture_meV_per_atom": 37}, "notes_on_the_results": {"notes": ["Through its 6 F, Ag shares edges with 2 Ag, 2 Ca and 2 Mg, and corners with 2 Ag (Ag–F–Ag 116°), 2 Ca and 2 Mg. Through its 6 F, Ca shares edges with 4 Ag, and corners with 4 Ag and 6 Mg. Through its 6 F, Mg shares edges with 4 Ag, and corners with 4 Ag and 6 Ca.", "The AgF in the mixture lies 20 meV per atom below a measured form, which is in space group Fm-3m (COD 9008598).", "No moments survive from a start with parallel spins.", "The band gap is indirect, from the zone-boundary point k = (0.5, 0, 0) to Γ. The least direct gap lies at Γ. Here k is in the reciprocal axes of the conventional cell."]}, "run_times": {"relaxation_and_ground_state": ["The learned potential PET-MAD, first guess at the structure, which DFT may not use (20 atoms): 11 s on 4 vCPUs (Intel Xeon).", "r²SCAN single point (20 atoms, 36 k-points, spin-polarised): 23 s on 4 vCPUs (AMD EPYC).", "r²SCAN single point (20 atoms, 150 k-points): 10 s on 16 vCPUs (AMD EPYC).", "r²SCAN relaxation (20 atoms, 36 k-points, 5 steps): 8 s on 16 vCPUs (AMD EPYC).", "r²SCAN single point with band energies (20 atoms, 36 k-points, bands at 97 k-points): 17 s on 16 vCPUs (AMD EPYC).", "r²SCAN single point with band energies (20 atoms, 36 k-points, bands at 25 k-points): 19 s on 4 vCPUs (AMD EPYC).", "Together these used 13 vCPU-minutes."]}}